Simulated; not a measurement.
{"formula": "Ba2Ag5Ga4", "space_group": "C2/m", "property": "electric field gradients and quadrupole couplings", "method": {"name": "r²SCAN", "program": "dft", "known_error": "In our tests on 74 crystals, 83 quadrupole couplings of various elements lay typically 10% from the measured ones, and within 25% four times in five, though small ones can be far off."}, "notes": ["The gradients are for atoms at rest. Vzz is the tensor's principal value of largest size. A coupling is the size of eQVzz/h, for the isotope's tabulated quadrupole moment Q (Stone, IAEA, INDC(NDS)-0833, 2021). A site's number counts its element's sites in the structure's order."], "caution": "Some of these results are doubtful; see the notes after them.", "values": {"sites": {"Ba": {"Vzz_1e21_V_per_m2": 4.28, "asymmetry": 0.9, "isotope": "137Ba", "quadrupole_coupling_size_MHz": 24.4, "highest_NQR_line_MHz": 13.8}, "Ag1": {"Vzz_1e21_V_per_m2": -7.4, "asymmetry": 0.27}, "Ag2": {"Vzz_1e21_V_per_m2": 6.9, "asymmetry": 0.93}, "Ga1": {"Vzz_1e21_V_per_m2": -7.28, "asymmetry": 0.13, "Vzz_axis": "along a (towards a neighbouring Ga)", "isotope": "69Ga", "quadrupole_coupling_size_MHz": 30.1, "highest_NQR_line_MHz": 15.1}, "Ga2": {"Vzz_1e21_V_per_m2": -5.62, "asymmetry": 0.31, "Vzz_axis": "along a", "isotope": "69Ga", "quadrupole_coupling_size_MHz": 23.2, "highest_NQR_line_MHz": 11.8}}}, "structure": {"cell": {"a": 13.287, "b": 5.955, "c": 8.472, "beta": 127.86}, "sites": [["Ba", "4i", 0.276, 0, 0.8403], ["Ag", "2a", 0, 0, 0], ["Ag", "8j", 0.0459, 0.2455, 0.3313], ["Ga", "4i", 0.2268, 0, 0.3846], ["Ga", "4i", 0.3866, 0, 0.3255]], "relaxed_in": "r²SCAN", "starting_structure": "a calculated one from the Alexandria database"}, "ground_state": {"method": "r²SCAN", "program": "dft", "energy_above_hull_meV_per_atom": 111, "magnetic_order": "none"}, "notes_on_the_results": {"notes": ["By Löwdin's projections, Ga1's p orbital along the axis of Vzz holds 0.90 electrons, and the two across it 0.79 each on average; Ga2's p orbital along the axis of Vzz holds 0.87 electrons, and the two across it 0.83 each on average. These counts move charge from anions to cations, so they compare only between sites with like neighbours, and to about 0.03 electron. In our tests an imbalance of under 0.2 electron followed the gradient poorly.", "At Ba, Ag1 and Ag2, a coarser mesh of k-points may change the gradient by up to a quarter, or by 0.04 × 10²¹ V/m² where it is small.", "Where the asymmetry is near 1, Vzz's sign and axis say little."]}, "run_times": {"this_property": ["r²SCAN single point with electric field gradients, 2 runs (11 atoms): 20 s (360 k-points) and 53 s (720 k-points) on 16 vCPUs (Intel Xeon).", "r²SCAN single point (11 atoms, 360 k-points): 30 s on 16 vCPUs (Intel Xeon).", "Together these used 27 vCPU-minutes."]}}